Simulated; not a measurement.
{"formula": "CsRb(NO3)2", "space_group": "C2/c", "property": "effective masses", "method": {"name": "r²SCAN without spin–orbit coupling or phonons, as the bare bands' conductivity masses, averaged over each edge's carriers at 300 K", "program": "The DFT code and BoltzTraP2 26.3.1", "known_error": "We have no test on bands as narrow as its holes', whose masses depend strongly on the functional, and whose real carriers often hop as small polarons, while in our tests the electrons' masses of 12 semiconductors were 8% off HSE06's."}, "notes": ["A carrier's mass is the harmonic mean over directions.", "The distance to the next band is the least at one k-point, among the states within 0.1 eV of the edge.", "A density-of-states mass gives the effective density of states at 300 K, and can lie under the conductivity mass where a band isn't parabolic.", "Coordinates of k are in the reciprocal axes of the conventional cell.", "The remaining notes are on the crystal's structure and ground state.", "The gap in r²SCAN is typically 20 to 30% too narrow, by our tests."], "structure": {"cell": {"a": 9.546, "b": 11.449, "c": 7.798, "beta": 110.91}, "sites": [["Cs", "4e", 0, 0.1397, 0.25], ["Rb", "4e", 0, 0.6085, 0.25], ["N", "8f", 0.2395, 0.3804, 0.2788], ["O", "8f", 0.1176, 0.382, 0.1456], ["O", "8f", 0.1886, 0.2131, 0.6749], ["O", "8f", 0.2115, 0.0275, 0.6326]], "relaxed_in": "r²SCAN", "starting_structure": "a calculated one from the Alexandria database"}, "values": {"electron_mass_mₑ": 2.3, "electron_masses_by_direction_mₑ": {"at 4° from [101]": 1.8, "along b": 2.1, "at 8° from [10−1]": 4.5}, "electron_density_of_states_mass_mₑ": 2.4, "effective_density_of_conduction_states_at_300_K_per_cm3": 9.3e+19, "conduction_bottom_at": "zone-boundary point k = (0, 1, 0)", "distance_to_the_next_conduction_band_eV": 0.23, "hole_mass_mₑ": 14, "hole_masses_by_direction_mₑ": {"at 3° from [101]": 9.5, "along b": 11, "at 9° from [10−1]": 40}, "hole_density_of_states_mass_mₑ": 11, "effective_density_of_valence_states_at_300_K_per_cm3": 9.3e+20, "valence_top_at": "zone-boundary point k = (0, 1, 0)", "distance_to_the_next_valence_band_eV": 0.0}, "ground_state": {"method": "r²SCAN", "program": "dft", "energy_above_hull_meV_per_atom": 13, "magnetic_order": "none"}, "run_times": {"this_property": ["r²SCAN single point with band energies, 4 runs (20 atoms, 3×3×3 k-mesh): from 7 s (bands at 44 k-points) to 69 s (bands at 320 k-points) on 16 vCPUs (Intel Xeon), summing to 2.2 min.", "r²SCAN single point with band energies (20 atoms, 3×3×3 k-mesh, bands at 12 k-points): 19 s on 4 vCPUs (Intel Xeon).", "BoltzTraP2, band interpolation and Boltzmann transport (20 atoms, 8 bands, 294 irreducible k-points): 6 s on 4 vCPUs (AMD EPYC).", "Together these used 37 vCPU-minutes."]}}